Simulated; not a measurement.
{"property": "core-level binding energies and their shifts (XPS)", "surface": "AlN(0001), with OH on three in four of the top Al atoms and H₂O on the rest", "species": "HNMe2 (dimethylamine), after a reaction on the surface. It has become C2H8N (with H from the slab, with no bond to the surface). Within the slab 1 O–H bond opened.", "structure_from": "r²SCAN+rVV10 in our DFT code relaxed it, after a search with a learned potential. That search was for the whole adsorbate and met this product on the way, so other products may lie lower, and the barrier to it wasn't calculated. In that functional it lies at -1.14 eV from the clean slab and the free adsorbate.", "series": ["Core levels of the products of the adsorption of HNMe2 on hydroxylated (0001) faces of semiconductors, changing the compound", "Core levels of the products of the adsorption of HNMe2 on AlN(0001), changing how the surface is ended"], "slab": "The slab was cut from the bulk crystal, with 4 bilayers, and H on three in four of the back's N atoms, which fills its bands. The lowest 2 bilayers and those H are held. The top's arrangement is the lowest in DFT of several that annealing with the learned potential PET-MAD-S proposed. Here its cell has 49 N, 48 Al, 31 H, 12 O and 2 C in all, on 1.00 nm², which makes 1.00 of the added species per nm². The slab is undoped, so the field of the crystal's spontaneous polarisation isn't screened by carriers. Its lowest empty level lies at its back, which narrows its gap and can take an adsorbate's electron. The clean face is metastable, as a rearranged form of a slab of 132 atoms lies about 2.1 eV lower in r²SCAN+rVV10.", "definition": "A binding energy is the energy that takes one electron out of that atom's core shell, with the other electrons relaxed and the nuclei held, as in the main line of an X-ray photoelectron spectrum (XPS). It counts from the clean face's vacuum level, with the substrate's own lines held where they are on the clean face, as spectra are aligned in practice. A measured spectrum counts from the sample's Fermi level, and so lies several eV lower, so it's the distances between the lines here, the substrate's included, that compare with one. A shift is this line less the other, so that a positive one is a higher binding energy. Its initial-state part is the change in the depth of the shell's Kohn–Sham level without a hole, and its final-state part is the rest, which is negative where the hole is better screened. Satellites, multiplets and vibrations are left out.", "method": "Plane-wave PAW DFT in VASP 6.6.1, in r²SCAN, HSE06 and PBEsol, all on that one structure, with a cutoff of 450 eV, real-space projectors, Gaussian smearing of 0.05 eV, the Γ point, and the Coulomb kernel cut off across the vacuum. The PAW files are N_GW, Al_GW, H, O and C. Each energy is the difference of two self-consistent total energies, with and without the hole (ΔSCF). The hole is spherical and has no spin, and the rest of the core is frozen. The runs have no spin. The electron leaves the slab. Our own classical correction turns the thin slab, with a hole in every cell, into a thick solid with one hole. It treats the hole as a charge in a layered dielectric (after Komsa and Pasquarello, Phys. Rev. Lett. 110, 095505, 2013), whose permittivity is the slab's own answer to a field in r²SCAN. With a hole the bands' fillings are held, with few or no empty bands, so VASP's warnings of too few bands and of their order are expected. The energy is minimised until a step gains under 3 meV, or for at most 16 steps (twice, if those still gain over 30), in PBEsol from the ground state's orbitals, and then in each other functional from the last one's. That aims at the state which grows out of the ground state, though where the hole pulls an empty level down, electrons can drift into it. Charges are Bader's, from critic2, and count the hole's own. They're only a rough guide to a shift, since a hole makes its atom's basin swell, and the border between two atoms of one element moves easily. So a species' gain of Bader electrons overstates what the hole draws from the slab, most of all where its atom is bonded to the surface. A bond here is a distance within about 0.4 Å of the sum of two covalent radii.", "scale": "The calculation gives only differences, so each functional is made to match one measured line of each element, which no shift depends on: N 1s at 405.52 eV in NH3 gas (as given by Jana and Herbert, 2023); C 1s at 290.84 eV in CH4 gas (as given by Wang and Chong, 2025); O 1s at 539.9 eV in H2O gas (as given by Ozaki et al., 2016); Al 2p3/2 at 72.7 eV from the Fermi level in aluminium (as given by Preobrajenski et al., 2021), with HSE06 made to match r²SCAN on AlCl3 gas instead. ", "known_errors": "Our lab check was on OH, water and small molecules on oxides, half of them on TiO₂. r²SCAN missed 14 measured shifts between two lines of one element in one sample by 0.30 eV on average, or 11% of their mean size (HSE06 by 0.31 eV and PBEsol by 0.29 eV), and by 1.1 at most, and had the right sign in 14 of the 14 of 0.2 eV or more. It missed 4 distances between lines of unlike elements by 0.34 eV on average, or 0.16% (HSE06 by 0.26 eV and PBEsol by 0.53 eV), and by 0.5 at most. That met our own marks. It had no case like this one, with such a species on this sort of substrate, so these values' errors may be larger. The scale of Al is set in a metallic crystal, and carries over to other materials less well. On such scales r²SCAN's binding energies of gases were off from measurements by -0.1 to +0.1 eV for Sn, -1.2 to -0.3 eV for Ti, -1.1 to -0.3 eV for Cr, +0.3 to +0.4 eV for Fe and +0.2 to +0.9 eV for Co (at most 0.3%), and no other element was tested. A distance between such a line and another element's has that error too, and shifts between like compounds should be surer. On the molecules by which we chose the PAW files, r²SCAN's shifts differed on average from those of all-electron PySCF, whose whole core relaxes, by 0.04 eV for N (1%; 8 molecules; 0.02 eV in the final-state part alone), 0.05 eV for C (1%; 10 molecules; 0.03 eV in the final-state part alone), 0.03 eV for O (2%; 8 molecules; 0.05 eV in the final-state part alone) and 0.15 eV for Al (6%; 6 molecules; 0.09 eV in the final-state part alone). In tests on a few insulators and semiconductors, a line moved by 0.03 eV on average and 0.16 at most with the holes twice as far apart, at the same coverage (21 holes, in PBEsol); by 0.03 eV on average and 0.10 at most with a thicker slab (9 holes, in PBEsol); by 0.01 eV on average and 0.08 at most with a finer k-mesh (15 holes, in PBEsol); by 0.03 eV on average and 0.13 at most with a cutoff of 600 eV and exact projectors (9 holes, in r²SCAN). Between our thin slabs of one compound, the distance of the substrate's own lines from each other varies by up to about 0.4 eV (0.7 in SrTiO₃). No shift of a surface species from a free molecule was checked against measurements, and such a one also has the error of the face's vacuum level. The lines are for this coverage, and include the field of the species in the other cells. In three PBEsol tests outside metals, a quarter of the coverage moved a line by 0.14 to 0.37 eV, or 14 to 27% of the species' change to the vacuum level. A line also depends on its structure: bonds 0.02 Å shorter moved one molecule's Hf 4f by 0.22 eV.", "substrate": {"about": "Its own lines are of a hole on one atom near the clean slab's middle, which is only 5 Å under its outermost atoms, moved by their initial-state shifts to the mean of that element's atoms there.", "doubt": "This polar slab has a field of its own, which tilted the inner levels by about 0.38 eV a bilayer in a PBEsol test of one ending. That lowers the top's lines against the substrate's own by roughly 0.55 eV, which isn't taken out, and can be most of a shift.", "binding_energy_eV": {"Al 2p3/2": {"r²SCAN": 78.52, "HSE06": 78.49, "PBEsol": 78.33}, "N 1s": {"r²SCAN": 401.79, "HSE06": 401.89, "PBEsol": 401.9}}, "standard_deviation_of_those_atoms'_levels_in_r²SCAN_eV": {"Al": 0.2, "N": 0.04}, "electronic_permittivity_in_the_slab's_middle_in_r²SCAN": 4.3, "change_of_the_vacuum_level_from_the_clean_face's_in_r²SCAN_eV": -1.07}, "lines": [{"line": "N 1s", "atom": "N1", "which_is": "N in C2H8N (which has no bond to the surface), bonded to 2 H and 2 C", "atoms_like_it_with_itself": 1, "bond_lengths_ang": {"H": [1.04, 1.09], "C": [1.47, 1.47]}, "hydrogen_bonds": ["donated to O, 1.49 Å from the H", "donated to O, 1.78 Å from the H"], "height_over_the_clean_face's_outermost_heavy_atom_ang": 1.9, "binding_energy_eV": {"r²SCAN": 406.36, "HSE06": 406.47, "PBEsol": 406.32}, "shifts": [{"from": "the substrate's own line", "eV": {"r²SCAN": 4.57, "HSE06": 4.58, "PBEsol": 4.42}, "initial-state_part_in_r²SCAN_eV": 3.1, "final-state_part_in_r²SCAN_eV": 1.47}, {"from": "free HNMe2's N bonded to H and 2 C", "eV": {"r²SCAN": 1.5, "HSE06": 1.59, "PBEsol": 1.36}, "initial-state_part_in_r²SCAN_eV": 2.79, "final-state_part_in_r²SCAN_eV": -1.29}], "in_r²SCAN": {"bader_charge_without_and_with_the_hole_e": [-1.21, -1.23], "species'_gain_of_bader_electrons_with_the_hole": 0.15, "correction_for_the_hole's_images_already_included_eV": 3.77}}, {"line": "C 1s", "atom": "C2", "which_is": "C in C2H8N (which has no bond to the surface), bonded to 3 H and N", "atoms_like_it_with_itself": 2, "bond_lengths_ang": {"H": [1.09, 1.09, 1.09], "N": [1.47]}, "height_over_the_clean_face's_outermost_heavy_atom_ang": 2.6, "binding_energy_eV": {"r²SCAN": 291.72, "HSE06": 291.79, "PBEsol": 291.6}, "shifts": [{"from": "free HNMe2's C bonded to 3 H and N", "eV": {"r²SCAN": 0.32, "HSE06": 0.37, "PBEsol": 0.19}, "initial-state_part_in_r²SCAN_eV": 1.37, "final-state_part_in_r²SCAN_eV": -1.05}], "in_r²SCAN": {"bader_charge_without_and_with_the_hole_e": [0.4, -0.76], "species'_gain_of_bader_electrons_with_the_hole": 0.1, "correction_for_the_hole's_images_already_included_eV": 3.87}}, {"line": "O 1s", "atom": "O3", "which_is": "surface O bonded to H and Al", "atoms_like_it_with_itself": 1, "bond_lengths_ang": {"H": [0.98], "Al": [1.75]}, "hydrogen_bonds": ["donated to O, 1.81 Å from the H", "accepted from N, 1.49 Å from the H"], "height_over_the_clean_face's_outermost_heavy_atom_ang": 0.0, "binding_energy_eV": {"r²SCAN": 536.06, "HSE06": 536.01, "PBEsol": 536.02}, "in_r²SCAN": {"bader_charge_without_and_with_the_hole_e": [-1.48, -0.88], "correction_for_the_hole's_images_already_included_eV": 3.37}}], "agreement_of_the_functionals": {"shifts_whose_sign_they_agree_on": 3, "shifts_whose_sign_they_disagree_on": 0, "their_mean_span": "0.19 eV, or 9% of the shifts' mean size"}, "clean_face's_top_atoms'_binding_energies_in_r²SCAN_eV": ["O bonded to H and Al, 0.0 Å deep: 536.32", "N bonded to 4 Al, 2.4 Å deep: 401.63", "O bonded to 2 H and Al, 0.0 Å deep: 538.47"], "structure": {"about": "In Å, with z along the outward normal. The atoms with lines are numbered, and the rest of the species and the slab's nearest atoms follow.", "cell_ang": [[10.752, 0.0, 0.0], [-5.376, 9.311, 0.0], [0.0, 0.0, 25.0]], "atoms": ["N1 0.00 0.00 0.00", "C2 1.29 -0.08 0.71", "O3 0.40 1.67 -1.91", "H 0.08 0.78 -0.75", "C -1.16 0.21 0.88", "H -2.04 0.31 0.25", "H -1.26 -0.63 1.56", "H -1.00 1.12 1.45", "H -0.08 -0.84 -0.60", "H 2.08 -0.19 -0.03", "H 1.28 -0.93 1.40", "H 1.44 0.84 1.27", "H 0.42 2.63 -1.67", "Al 0.41 1.45 -3.65", "O 0.57 -1.90 -1.87", "O -2.37 -0.22 -1.90", "O 3.28 0.16 -1.91", "H 1.48 -2.14 -1.63", "H -2.42 -1.15 -1.64", "H 4.08 -0.28 -1.58", "O 0.48 4.42 -1.91", "H 3.36 1.71 -1.72", "N -0.49 3.00 -4.28", "H -4.23 0.77 -1.59", "N 2.20 1.43 -4.27", "N -0.45 -0.13 -4.23", "O 3.35 2.73 -1.90", "Al 0.44 -1.69 -3.63", "O -2.57 3.07 -1.92", "H 1.26 4.84 -1.54", "H -1.76 -3.59 -1.43", "H 0.33 -4.01 -1.51", "H -3.46 2.58 -1.74", "Al 0.43 4.54 -3.66", "Al -2.28 3.00 -3.75", "Al 3.13 2.97 -3.73"]}, "run_times": ["the ground state of a slab in VASP, in PBEsol and then r²SCAN and then HSE06, with its answer to a field (142 atoms): 718 s on 16 vCPUs (Intel Xeon).", "a core hole of a slab in VASP, in PBEsol and then r²SCAN and then HSE06, 3 runs (142 atoms): 419 to 674 s each on 16 vCPUs (Intel Xeon)."]}